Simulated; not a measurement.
{"film": "amorphous In–Ga–Zn oxide (In:Ga:Zn = 1:4:1)", "defect": "an oxygen vacancy", "method": "Plane-wave PAW DFT in VASP 6.6.1, with the potentials In_d, Ga_d_GW, Zn, O and H, at 450 eV, in a periodic amorphous cell of about 72 metal atoms, made self-consistent at the one k-point (¼, ¼, ¼). Each run begins with a rough one in PBEsol, which in a charged cell gives a BRMIX warning, as it starts from neutral atoms. Every run is a single point at a structure that r²SCAN relaxed in our DFT code, in a cell that a learned potential had quenched. A defect's structure is a minimum from a search about one site. It needn't be the lowest there, nor its charge the stable one. The cell has one defect for about 100 O, and a uniform background cancels any charge. Its O are matched to the perfect film's by the least movement, which also names any vacant site, and a distance from the defect is from the nearest of that site and its H. r²SCAN and LAK are meta-GGAs, and HSE06 is a screened hybrid. A shift is a core electron's binding energy, as XPS sees it, less its element's mean in the perfect cell. An initial-state shift has no hole, and is that of the depth of r²SCAN's 1s level, for the metals too. A shift with the hole comes from the cost in total energy of taking an electron from one atom's O 1s, In 3d, Ga 2p or Zn 2p shell and out of the cell, while the valence electrons relax, without spin, and the atoms and the other core electrons are held. That cost less the 1s level's depth is set against its mean over eight O, or two atoms of that metal, drawn at random from the perfect cell, and the difference is added to the initial-state shift. A defect's cell is aligned with the perfect one on the levels of the half of the atoms that lie furthest from the defect. The atoms described are any hydroxyl's O, the nearest metal to any H on metal and, where electrons are trapped, the nearby metal or pair of metals whose spheres gain most s electrons in r²SCAN. Beside an H, those must also match the metals that hold the electrons in our DFT code. If that leaves no O or no metal, the most changed one is added, which is that within 4 Å whose 1s level the defect moves most, up or down. In, Ga and Zn count as bonded to O within 2.65, 2.35 and 2.5 Å, and to H within 2.45, 2.2 and 2.25, and H to O within 1.3.", "film's_making": "The film is modelled by 8 cubic, periodic and stoichiometric cells of 174 atoms, with no surface and no hydrogen of their own. A learned potential cooled each from a melt, at 10 K/ps from 1,900 to 700 K, at no pressure. r²SCAN relaxed the cells to zero pressure, though a cube keeps a shear stress of about 1 GPa, and aged them: it put a vacancy (neutral, and +2) or a proton at each O, or a hydride beside each metal atom, relaxed, undid that and relaxed again, and kept any form that was over 0.04 eV lower with no O–O or metal–metal bond. A wider search can still find lower ones. A sputtered or ALD film isn't made so, and its structure may differ.", "known_errors": "An initial-state shift can have the wrong sign beside a defect: in our first 450 or so defects, r²SCAN's hole added 0.4 to 1.0 eV at a hydroxyl, and took 0.3 to 1.0 eV from a metal with trapped electrons, 0.2 ± 0.1 from a hydride's metal and 0.1 ± 0.2 from an O beside a vacancy. Beside a charged defect that was alone, with no free carriers, the shifts would be roughly 0.2 eV higher for each positive charge and lower for each negative one, which can be 100% of them, and that isn't added. The few drawn atoms leave the zero of the shifts with a hole unsure by about 0.04 eV, or 8% of a shift of 0.5 eV. In five defects' cells, a cutoff of 600 eV or four k-points moved r²SCAN's shifts by at most 0.01 eV, or 2% of their mean size. Between gases, such shifts were within about 5% of those of PySCF with all electrons, though each metal had only two or three gases. No larger cell was tried, and no second code has repeated a film.", "lab_check": "Against hydroxyls' measured O 1s shifts in eight crystalline hydroxides and oxyhydroxides, r²SCAN's were 14% (0.16 eV) off on average, mostly too small, which passes our bar of 25%. LAK's and HSE06's were 12% off. In amorphous InGaZnO₄, ZnGa₂O₄ and ZnAl₂O₄, seven separations of O 1s from a metal's line, less the same in that metal's own oxide, were 92% (0.23 eV) off in r²SCAN, which misses that bar, though the sources themselves scatter by 0.1 to 0.3 eV. The shifts of metal–metal bonds in GaSe and InSe had the right sign and were 33% too small, but are too few for a test. No shift at a vacancy or a hydride was checked.", "series": "XPS shifts: oxygen vacancies in amorphous In–Ga–Zn oxide (In:Ga:Zn = 1:4:1)", "cell": {"name": "cell 2, site 112", "atoms_with_no_defect": "In12 Ga48 Zn12 O102", "side_Å": 12.82, "film's_density_g/cm³": 5.53}, "charge": "0", "metals_about_the_vacant_site_in_the_perfect_film": "Ga3", "atoms_within_4_Å_of_the_defect_or_described_below,_by_their_numbers_in_this_cell,_xyz_in_Å": "the vacant site: 0.00 0.00 0.00; Ga 22: -0.53 -0.48 1.32; Ga 19: 0.80 1.28 -0.67; Ga 53: -1.33 -0.84 -1.62; O 98: -0.80 0.87 -2.08; O 86: -1.47 -1.93 -0.14; O 120: 2.41 0.89 0.36; O 151: 0.37 0.69 2.80; O 125: -2.38 -0.21 1.74; O 128: 0.36 2.99 0.07; O 164: 0.12 -2.04 -2.33; Zn 61: -0.23 2.41 1.98; Ga 38: 2.97 -0.96 0.17; O 145: -0.40 -2.10 2.37; O 123: -3.14 0.11 -0.76; O 104: 2.65 -1.15 -1.63; O 122: 1.63 1.71 -2.36; Zn 62: 2.35 0.91 2.39; O 94: -2.11 2.56 1.41; O 124: 2.58 -1.10 2.28; Ga 12: -3.37 -1.39 0.55; Ga 25: -3.21 1.82 0.18; In 7: -0.57 -3.64 -1.18; Zn 64: 0.40 0.81 -3.80", "atoms": [{"line": "O 1s of atom 86", "is": "the most changed O within 4 Å", "neighbours_(and_how_many_O_each_metal_has)": "Ga at 1.84 Å (5 O), Ga at 2.09 Å (6 O), In at 2.20 Å (5 O), Ga at 2.25 Å (4 O)", "from_the_defect_Å": 2.43, "in_the_perfect_film": "Ga at 1.90 Å (6 O), Ga at 2.00 Å (6 O), In at 2.14 Å (5 O)", "moved_from_there_Å": 0.18, "initial-state_shift_in_r²SCAN_eV": 0.07, "of_which_the_change_from_the_perfect_film_eV": 0.55, "shift_with_the_hole_eV": {"r²SCAN": -0.29, "LAK": -0.32, "HSE06": -0.3}}, {"line": "Ga 2p of atom 22", "is": "a metal with a share of the trapped electrons", "neighbours": "O at 1.91, 1.94, 2.10 and 2.25 Å; nearest metal Ga at 2.96 Å", "from_the_defect_Å": 1.5, "in_the_perfect_film": "O at 1.83, 1.84, 1.85 and 1.95 Å; nearest metal Zn at 3.05 Å", "moved_from_there_Å": 0.32, "s_electrons_gained_in_r²SCAN": 0.11, "initial-state_shift_in_r²SCAN_eV": 0.18, "of_which_the_change_from_the_perfect_film_eV": -0.02, "shift_with_the_hole_eV": {"r²SCAN": -0.46, "LAK": -0.42, "HSE06": -0.49}}, {"line": "Ga 2p of atom 19", "is": "a metal with a share of the trapped electrons", "neighbours": "O at 1.91, 1.94, 1.96 and 2.17 Å; nearest metal Ga at 2.96 Å", "from_the_defect_Å": 1.65, "in_the_perfect_film": "O at 1.86, 1.87, 1.88, 1.95 and 2.29 Å; nearest metal Ga at 3.09 Å", "moved_from_there_Å": 0.24, "s_electrons_gained_in_r²SCAN": 0.05, "initial-state_shift_in_r²SCAN_eV": 0.45, "of_which_the_change_from_the_perfect_film_eV": 0.22, "shift_with_the_hole_eV": {"r²SCAN": -0.14, "LAK": -0.13, "HSE06": -0.15}}], "other_atoms_within_4_Å": {"columns": "the atom (and its neighbours), its distance from the defect in Å, its initial-state shift in r²SCAN, and the change in that from the perfect film, in eV", "rows": ["Ga 53 (5 O, was 6 O) 2.25 0.49 0.46", "O 98 (Ga3Zn) 2.39 0.86 0.50", "O 120 (Ga2Zn2) 2.60 0.34 0.05", "O 151 (Ga2Zn2) 2.91 0.26 -0.37", "O 125 (Ga3) 2.96 -0.15 -0.10", "O 128 (Ga2Zn2) 3.01 0.41 -0.13", "O 164 (InGa2) 3.10 0.17 0.18", "Zn 61 (5 O) 3.13 -0.20 -0.07", "Ga 38 (5 O) 3.13 0.21 -0.03", "O 145 (InGa2) 3.20 0.23 -0.25", "O 123 (Ga4) 3.23 0.09 -0.03", "O 104 (Ga2Zn) 3.32 -0.01 0.03", "O 122 (GaZn3) 3.34 -0.06 -0.10", "Zn 62 (5 O) 3.47 -0.04 -0.11", "O 94 (Ga2Zn) 3.61 -0.76 -0.13", "O 124 (In2GaZn) 3.62 0.11 -0.12", "Ga 12 (6 O) 3.69 -0.45 0.06", "Ga 25 (4 O) 3.70 -0.01 0.05", "In 7 (5 O) 3.87 0.42 0.19", "Zn 64 (4 O) 3.91 0.30 0.06"]}, "initial-state_shifts_in_r²SCAN_of_the_cell's_101_O": {"mean_change_from_the_perfect_film_of_the_13_within_4_Å_eV": 0.01, "greatest_eV": {"here": 1.26, "at_the_same_sites_in_the_perfect_film": 1.29}, "number_over_+0.8_eV": {"here": 2, "at_the_same_sites_in_the_perfect_film": 1}}, "mean_seconds_for_one_hole_on_16_vCPUs,_with_the_last_two_starting_from_r²SCAN's_orbitals": {"the start in PBEsol": 347, "r²SCAN": 506, "LAK": 507, "HSE06": 3087}, "run_times": ["r²SCAN ground state, with core levels and field gradients, in VASP, 2 runs (173 to 174 atoms): 582 to 726 s each on 16 vCPUs (AMD EPYC, Intel Xeon).", "single points with a core hole in r²SCAN, then LAK, then HSE06, in VASP, 3 runs (173 atoms): 3,711 to 5,044 s each on 16 vCPUs (AMD EPYC).", "LAK ground state, with core levels and field gradients, in VASP (173 atoms): 638 s on 16 vCPUs (AMD EPYC).", "HSE06 ground state, with core levels and field gradients, in VASP (173 atoms): 2,691 s on 16 vCPUs (AMD EPYC)."]}